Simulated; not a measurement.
{"formula": "Mg2RhGa3", "space_group": "P6_3/mmc", "property": "relaxed structure and formation energy", "method": {"name": "r²SCAN", "program": "dft", "known_error": "On alloys and other crystals with few anions or none in our tests, it missed measured formation enthalpies by 0.05 eV per atom and volumes by 1.5% on average. Its competing phases and elements may have used any of our builds. Put on one zero, their energies agreed within 0.13 meV per atom in nine of ten, but about one magnetic run in fifty ended in another state."}, "notes": ["A learned potential took the relaxation's first steps, and DFT finished it. No distortion of lower symmetry was looked for, except any that an order of spins or orbitals brings, so the crystal may be unstable against one.", "The hull is built from a list of measured and predicted phases of these elements, in the same method. Most of those were relaxed by a learned potential and then loosely by DFT, which in a few left the potential's cell as it was.", "In our tests the cohesive energies of 22 transition metals missed by 0.4 eV per atom on average, and a compound carries its elements' errors in proportion.", "The states at the Fermi level are averaged over about 0.1 eV.", "The formation energy is relative to hcp Mg, fcc Rh and α-Ga.", "Our list of phases has no other structure of this formula, so none was compared."], "values": {"formation_energy_eV_per_atom": -0.431, "energy_above_hull_meV_per_atom": 8, "cohesive_energy_eV_per_atom": 3.33, "band_gap_eV": 0.0, "states_at_fermi_level_per_eV_per_atom": 0.35, "unenhanced_sommerfeld_coefficient_mJ_per_K2_per_mol_of_atoms": 0.83, "density_g_per_cm3": 6.1, "volume_Å3_per_atom": 16.37, "magnetic_order": "none", "dimensions_of_bonding": 3, "is_polar": false, "nearest_neighbours_Å": {"Ga–Ga": 2.59, "Rh–Ga": 2.59, "Mg–Ga": 2.97}, "neighbours": {"Mg": "9 Ga (3 at 2.97 and 6 at 3.08 Å), 3 Rh at 3.02 Å and 4 Mg (3 at 3.12 and 1 at 3.33 Å)", "Rh": "6 Ga at 2.59 Å and 6 Mg at 3.02 Å [icosahedron]", "Ga": "4 Ga at 2.59 Å, 2 Rh at 2.59 Å and 6 Mg (2 at 2.97 and 4 at 3.08 Å) [icosahedron]"}, "lowest_mixture_of_other_formulas": [{"formula": "MgRhGa2", "space_group": "P2_1/c", "share_of_atoms": 0.667, "formation_energy_eV_per_atom": -0.572, "structure_is_by_analogy": true}, {"formula": "MgGa", "space_group": "Cmcm", "share_of_atoms": 0.333, "formation_energy_eV_per_atom": -0.173, "structure_is_by_analogy": true}], "energy_above_that_mixture_meV_per_atom": 8}, "structure": {"cell": {"a": 5.177, "c": 8.467}, "sites": [["Mg", "4f", "1/3", "2/3", 0.0536], ["Rh", "2a", 0, 0, 0], ["Ga", "6h", 0.8331, 0.6662, 0.25]], "relaxed_in": "r²SCAN", "before_relaxation": {"source": "a calculated one from the Alexandria database", "space_group": "P6_3/mmc", "cell": {"a": 5.253, "c": 8.49}, "sites": [["Mg", "4f", "1/3", "2/3", 0.0561], ["Rh", "2a", 0, 0, 0], ["Ga", "6h", 0.8323, 0.6646, 0.25]]}}, "notes_on_the_results": {"notes": ["The relaxed crystal is itself among the listed phases, one from Alexandria.", "No lower state came from starting with parallel or opposed spins."]}, "run_times": {"relaxation_and_ground_state": ["The learned potential PET-MAD, first guess at the structure, which DFT may not use (12 atoms): 14 s on 4 vCPUs (AMD EPYC).", "r²SCAN single point, 8 runs (12 atoms): from 9 s (240 k-points, light settings) to 17 s (245 k-points, spin-polarised, light settings) on 4 vCPUs (AMD EPYC), summing to 1.7 min.", "r²SCAN single point, 3 runs (24 atoms, spin-polarised, light settings): from 13 s (147 k-points) to 16 s (120 k-points) on 16 vCPUs (AMD EPYC), summing to 44 s.", "r²SCAN relaxation (12 atoms, 245 k-points, 5 steps): 10 s on 16 vCPUs (AMD EPYC).", "r²SCAN single point with band energies (12 atoms, 320 k-points, bands at 125 k-points): 12 s on 16 vCPUs (AMD EPYC).", "Together these used 25 vCPU-minutes."]}}